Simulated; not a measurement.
{"formula": "YSc3", "space_group": "P6_3/mmc", "property": "Bader charges", "method": {"name": "r²SCAN, with Bader's analysis of an all-electron density by linearised augmented plane waves (LAPW), on the structure that was relaxed by PAW", "program": "The DFT code, after a first analysis in the DFT code", "known_error": "LAPW is used since a first analysis by PAW showed a very flat density between the atoms. There a small change of the density can create, remove or multiply the electrons outside the atoms, and the DFT code warns that even a small error or strain can change an atom's charge by over 1 e. We give no figure for LAPW's own error, and these values are for one functional, one volume and one k-mesh, and for its default basis. A larger basis can still change or remove a faint maximum."}, "notes": ["A Bader charge is not an oxidation state: in a salt it's usually smaller, and in an alloy it also counts how the atoms share the space.", "Our own script averages the atoms' charges, and gives any maximum of the density on a bond between two like atoms of a non-metal or metalloid to those atoms.", "Electrons between the atoms, as in an electride, count as an atom's unless the density has a maximum there.", "The remaining notes are on the crystal's structure and ground state.", "r²SCAN can give a metal moments that are too large, or that the real one lacks, and can choose the wrong order."], "values": {"mean_charges_e": {"Y": 0.63, "Sc": -0.17}, "mean_basin_volumes_Å3": {"Y": 24.9, "Sc": 27.5}, "electrons_outside_the_atoms_per_formula_unit": 0.11}, "structure": {"cell": {"a": 6.766, "c": 5.459}, "sites": [["Y", "2c", "1/3", "2/3", 0.25], ["Sc", "6h", 0.8378, 0.6756, 0.25]], "relaxed_in": "r²SCAN", "starting_structure": "a calculated one from the Alexandria database"}, "ground_state": {"method": "r²SCAN", "program": "dft", "energy_above_hull_meV_per_atom": 23, "magnetic_order": "ferromagnetic"}, "notes_on_the_results": {"notes": ["The density has maxima away from the nuclei, whose 0.11 electrons per formula unit belong to no atom.", "Those maxima are faint: on the way to a nearby nucleus the density falls by at most 0.14%. The charges of a formula unit's atoms add up to the electrons outside the atoms, and so depend on them too.", "No other run in this record confirms LAPW's figures.", "The LAPW run was spin-polarised, and its cell of 8 atoms ended with an absolute magnetisation of 5.64 μB, for the first analysis's 5.63."]}, "run_times": {"this_property": ["r²SCAN single point with Bader charges (8 atoms, 640 k-points, spin-polarised): 74 s on 4 vCPUs (AMD EPYC).", "r²SCAN all-electron LAPW single point with Bader charges (8 atoms, 640 k-points, spin-polarised): 2.4 min on 4 vCPUs (Intel Xeon).", "Together these used 15 vCPU-minutes."]}}